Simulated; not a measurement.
{"formula": "C7H5O2Cl", "space_group": "P2_1", "property": "electric field gradients and quadrupole couplings", "method": {"name": "r²SCAN+rVV10", "program": "dft", "known_error": "In our tests on 74 crystals, 83 quadrupole couplings of various elements lay typically 10% from the measured ones, and within 25% four times in five, though small ones can be far off."}, "notes": ["The gradients are for atoms at rest. Vzz is the tensor's principal value of largest size. A coupling is the size of eQVzz/h, for the isotope's tabulated quadrupole moment Q (Stone, IAEA, INDC(NDS)-0833, 2021). A site's number counts its element's sites in the structure's order.", "Our tests had no ²H. Where water or a CH₃, NH₃ or NH₄ group turns, a measured coupling is an average, and can be far smaller.", "The remaining notes are on the crystal's structure and ground state.", "In a crystal of molecules, the gap in r²SCAN+rVV10 was typically 35 to 45% narrower than by G₀W₀ in our tests."], "caution": "Some of these results are doubtful; see the notes after them.", "values": {"sites": {"C1": {"Vzz_1e21_V_per_m2": 2.19, "asymmetry": 0.18}, "C2": {"Vzz_1e21_V_per_m2": -3.54, "asymmetry": 0.34}, "C3": {"Vzz_1e21_V_per_m2": 3.26, "asymmetry": 0.22}, "C4": {"Vzz_1e21_V_per_m2": 1.41, "asymmetry": 0.17}, "C5": {"Vzz_1e21_V_per_m2": 5.14, "asymmetry": 0.3}, "C6": {"Vzz_1e21_V_per_m2": 3.33, "asymmetry": 0.88}, "C7": {"Vzz_1e21_V_per_m2": 2.91, "asymmetry": 0.1}, "H1": {"Vzz_1e21_V_per_m2": 3.18, "asymmetry": 0.11, "isotope": "2H", "quadrupole_coupling_size_MHz": 0.22, "highest_NQR_line_MHz": 0.171}, "H2": {"Vzz_1e21_V_per_m2": 2.88, "asymmetry": 0.07, "isotope": "2H", "quadrupole_coupling_size_MHz": 0.199, "highest_NQR_line_MHz": 0.153}, "H3": {"Vzz_1e21_V_per_m2": 2.83, "asymmetry": 0.06, "isotope": "2H", "quadrupole_coupling_size_MHz": 0.196, "highest_NQR_line_MHz": 0.149}, "H4": {"Vzz_1e21_V_per_m2": 2.44, "asymmetry": 0.05, "isotope": "2H", "quadrupole_coupling_size_MHz": 0.169, "highest_NQR_line_MHz": 0.129}, "H5": {"Vzz_1e21_V_per_m2": 2.8, "asymmetry": 0.07, "isotope": "2H", "quadrupole_coupling_size_MHz": 0.194, "highest_NQR_line_MHz": 0.149}, "O1": {"Vzz_1e21_V_per_m2": 13.8, "asymmetry": 0.51, "isotope": "17O", "quadrupole_coupling_size_MHz": 8.55, "highest_NQR_line_MHz": 2.45}, "O2": {"Vzz_1e21_V_per_m2": -16.6, "asymmetry": 0.19, "isotope": "17O", "quadrupole_coupling_size_MHz": 10.3, "highest_NQR_line_MHz": 3.07}, "Cl": {"Vzz_1e21_V_per_m2": 34.9, "asymmetry": 0.07, "Vzz_axis": "towards a neighbouring C", "isotope": "35Cl", "quadrupole_coupling_size_MHz": 68.9, "highest_NQR_line_MHz": 34.5}}}, "structure": {"cell": {"a": 3.701, "b": 5.534, "c": 15.068, "beta": 93.23}, "sites": [["C", "2a", 0.0106, 0, 0.2031], ["C", "2a", 0.0527, 0.0647, 0.2926], ["C", "2a", 0.1258, 0.153, 0.1382], ["C", "2a", 0.2173, 0.2881, 0.316], ["C", "2a", 0.2603, 0.3635, 0.4079], ["C", "2a", 0.2874, 0.3734, 0.1615], ["C", "2a", 0.3358, 0.4417, 0.2493], ["H", "2a", 0.0211, 0.4794, 0.5872], ["H", "2a", 0.117, 0.3298, 0.8151], ["H", "2a", 0.0892, 0.1021, 0.0689], ["H", "2a", 0.396, 0.5385, 0.421], ["H", "2a", 0.4631, 0.6116, 0.2687], ["O", "2a", 0.0662, 0.4107, 0.6473], ["O", "2a", 0.1518, 0.243, 0.4699], ["Cl", "2a", 0.4276, 0.5598, 0.077]], "relaxed_in": "r²SCAN+rVV10", "starting_structure": "a measured one from the Crystallography Open Database"}, "ground_state": {"method": "r²SCAN+rVV10", "program": "dft", "energy_above_hull_meV_per_atom": 265, "magnetic_order": "none"}, "notes_on_the_results": {"notes": ["Among the atoms of Cl, Vzz lies along 2 different directions.", "By Löwdin's projections, Cl's p orbital along the axis of Vzz holds 1.28 electrons, and the two across it 1.94 each on average. These counts move charge from anions to cations, so they compare only between sites with like neighbours, and to about 0.03 electron. In our tests such counts followed large changes of a gradient, but not always those of about 10%.", "Where the asymmetry is near 1, Vzz's sign and axis say little.", "The remaining notes are on the crystal's structure and ground state.", "Its volume ends 7% smaller than in the measured structure from which it began. The calculation leaves out thermal and zero-point expansion."]}, "run_times": {"this_property": ["r²SCAN+rVV10 single point with electric field gradients (30 atoms, 140 k-points): 19 s on 16 vCPUs (Intel Xeon).", "r²SCAN+rVV10 single point (30 atoms, 140 k-points): 19 s on 16 vCPUs (AMD EPYC).", "Together these used 10 vCPU-minutes."]}}